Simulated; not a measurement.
{"material": "amorphous Ge₂₉Se₇₁", "family": "selector and phase-change alloys", "design": {"base": "Se", "second": "Ge", "second_percent": 29, "third": null, "third_percent": 0, "fourth": null, "fourth_percent": 0}, "nominal_atomic_percent": {"Ge": 29.0, "Se": 71.0}, "method": "One cell of this glass, which learned potentials quenched from the melt and DFT then relaxed. One cell's values scatter about the glass's. The melts were cooled under a load, which was chosen to bring six trial glasses near their measured densities. So fast a quench leaves more disorder than a real glass has, and the composition may really crystallise or unmix. VASP then calculated the cells in r²SCAN+rVV10 at one k-point, without spin. A cell counts as relaxed if no force is over 0.15 eV/Å. A learned potential proposes how the ions follow a strain or a field, and directions in which it slides are pinned. That can leave one cell's modulus a fifth too high. The moduli are Voigt's averages, an upper bound. Neighbours are counted within 0.4 Å of the sum of their covalent radii but not across four-membered rings, and their means are over the atoms. The mean bond length averages each kind of bond's median. The formation energy is from the elements' crystals and molecules, whose runs had their own cutoff and k-meshes, with no correction. The electrons' responses are plain r²SCAN's. The spectrum is of independent electrons on a finer mesh, with the empty bands raised by HSE06's shift. Tauc's line is fitted where α is 100,000 to 400,000 per cm. The index is at 1550 nm, from that spectrum alone. The index leaves out the defects' absorption, below the Tauc gap or under 0.25 eV in r²SCAN. A nearly gapless cell's index can be a fifth from the others'.", "check_against_measurements": {"summary": "Against measurements on chalcogenide films and glasses, this method's mean error, and its root-mean-square error in a change, were: density 3% low and 4% (32 cases, and 1 with no value); Young's modulus 14% low and 20% (32 cases); index 7% high and 11% (18 cases); dielectric constant κ 4% high and 24% (8 cases, and 2 with no value); Tauc gap 22% low and 29% (27 cases). Over amorphous materials of all sorts, they were 1% high and 2% for 50 bond lengths, and 1% high and 13% for 53 coordination numbers. Between like materials the Tauc gap did no better than predicting no change. There were too few cases to judge dielectric constant κ. No formation energy or thermal conductivity was compared.", "properties": {"density": {"bar": "met", "least_change_taken_as_resolved": "10%"}, "Young's modulus": {"bar": "missed, with an error in a change of 20%, against a bar of 13% and 44% for predicting no change", "least_change_taken_as_resolved": "22%"}, "refractive index": {"bar": "missed, with an error in a change of 11%, against a bar of 3.5% and 22% for predicting no change", "least_change_taken_as_resolved": "13%"}, "mean bond length": {"bar": "missed, with an error in a change of 2.7% among films, against a bar of 2% and 22% for predicting no change", "least_change_taken_as_resolved": "4%"}, "mean coordination number": {"bar": "missed, with an error in a change of 13% (15% among films), against a bar of 10% and 69% for predicting no change", "least_change_taken_as_resolved": "17%"}}, "failed": {"Tauc gap, between like materials": "an error in a change of 29%, against a bar of 9% and 24% for predicting no change"}}, "atoms_in_the_cell": {"Ge": 29, "Se": 71}, "density_g_per_cm3": 3.956, "youngs_modulus_gpa": 12.049, "mean_coordination": 2.58, "mean_bond_length_angstrom": 2.374, "formation_energy_ev_per_atom": -0.187, "bulk_modulus_gpa": 10.878, "shear_modulus_gpa": 4.58, "failures": [], "structure_from_the_learned_potential": {"cubic_cell_side_angstrom": 14.741, "positions_angstrom": {"Ge": [[4.549, 9.021, 1.466], [5.594, 11.534, 8.126], [3.985, 5.597, 4.162], [6.519, 8.142, 7.581], [4.364, 5.389, 7.306], [13.277, 8.251, 8.723], [0.972, 13.33, 4.2], [13.309, 3.506, 2.582], [9.323, 1.155, 7.603], [12.382, 0.821, 9.402], [6.938, 10.827, 14.211], [14.331, 6.235, 12.305], [0.394, 14.129, 7.608], [7.533, 1.162, 2.206], [3.446, 11.46, 13.856], [6.585, 14.295, 5.378], [9.156, 7.89, 5.098], [3.735, 11.966, 10.462], [9.462, 2.302, 10.792], [14.308, 10.776, 3.608], [12.296, 9.055, 5.966], [7.038, 2.481, 13.345], [10.351, 10.114, 14.56], [3.166, 0.833, 5.693], [1.396, 3.237, 3.698], [4.007, 3.217, 12.037], [9.936, 2.895, 2.668], [6.765, 9.312, 4.189], [13.535, 8.653, 0.59]], "Se": [[5.934, 1.675, 0.527], [1.542, 4.061, 14.261], [14.531, 12.704, 2.237], [1.358, 11.172, 5.126], [2.517, 6.176, 5.952], [8.158, 4.012, 9.774], [12.196, 11.003, 4.629], [14.71, 1.05, 9.246], [11.238, 8.146, 0.829], [14.659, 3.89, 12.512], [9.286, 1.855, 13.109], [0.158, 1.756, 2.323], [14.481, 11.957, 8.36], [7.153, 4.835, 13.01], [3.869, 6.813, 2.084], [6.548, 13.928, 3.022], [14.66, 8.623, 2.705], [5.461, 10.699, 2.834], [4.843, 5.281, 12.949], [11.362, 7.182, 4.838], [1.677, 12.973, 13.364], [14.395, 8.167, 6.617], [5.108, 6.874, 9.001], [2.697, 2.131, 13.71], [11.674, 3.004, 4.225], [14.706, 5.127, 3.611], [8.895, 14.353, 5.883], [11.658, 1.205, 7.196], [11.412, 9.588, 8.107], [9.774, 0.805, 1.545], [2.939, 14.494, 3.589], [5.71, 13.154, 9.833], [4.188, 3.277, 8.438], [13.78, 10.471, 13.842], [14.126, 14.511, 5.497], [1.122, 7.036, 10.657], [11.664, 13.423, 10.265], [8.006, 11.101, 12.116], [11.8, 2.693, 10.727], [3.531, 3.651, 2.804], [0.021, 9.082, 10.411], [1.709, 2.667, 5.964], [12.275, 3.959, 0.472], [3.381, 10.728, 8.466], [8.726, 10.237, 5.12], [0.299, 7.06, 14.424], [8.475, 3.385, 7.478], [7.305, 10.035, 8.733], [5.896, 5.154, 5.489], [5.112, 8.791, 5.804], [5.432, 1.542, 5.94], [13.784, 12.478, 10.532], [3.781, 10.15, 11.933], [5.508, 12.244, 5.85], [9.504, 9.333, 12.483], [6.037, 8.618, 14.398], [7.831, 2.974, 3.723], [12.532, 6.058, 9.365], [2.539, 10.128, 0.82], [5.432, 12.656, 14.377], [2.761, 14.138, 7.511], [8.844, 0.265, 9.732], [8.478, 6.888, 7.145], [12.004, 11.807, 14.578], [10.201, 4.753, 1.237], [8.646, 11.121, 1.108], [12.083, 6.606, 11.59], [5.703, 1.655, 11.564], [2.557, 13.837, 11.365], [2.592, 3.618, 10.143], [7.744, 7.348, 3.258]]}}, "structure_relaxed_by_dft": {"cubic_cell_side_angstrom": 14.793, "positions_angstrom": {"Ge": [[4.782, 8.941, 1.369], [5.662, 11.61, 8.011], [4.097, 5.593, 4.136], [6.61, 8.219, 7.536], [4.452, 5.482, 7.265], [13.192, 8.473, 9.004], [1.057, 13.377, 4.402], [13.379, 3.35, 2.579], [9.328, 1.128, 7.554], [12.308, 0.973, 9.474], [7.179, 10.772, 14.217], [14.438, 6.499, 12.554], [0.352, 14.32, 7.756], [7.396, 1.166, 2.017], [3.676, 11.336, 13.795], [6.598, 14.378, 5.324], [9.296, 7.909, 5.108], [3.857, 11.908, 10.393], [9.272, 2.451, 10.68], [14.534, 10.75, 3.785], [12.401, 9.061, 6.102], [6.699, 2.625, 13.328], [10.648, 10.117, 14.596], [3.228, 0.888, 5.865], [1.437, 3.233, 3.786], [3.566, 3.193, 12.037], [9.922, 2.805, 2.456], [6.909, 9.324, 4.133], [13.809, 8.568, 0.821]], "Se": [[5.72, 1.494, 0.379], [0.78, 3.455, 14.079], [0.012, 12.657, 2.396], [1.43, 11.236, 5.401], [2.62, 6.261, 5.874], [7.864, 3.947, 9.486], [12.358, 10.958, 4.686], [14.651, 1.247, 9.328], [11.479, 8.107, 0.822], [14.767, 4.202, 11.957], [9.0, 2.206, 13.01], [0.308, 1.715, 2.336], [14.497, 12.18, 8.575], [6.403, 4.977, 13.311], [4.082, 6.746, 2.011], [6.471, 14.015, 2.971], [0.138, 8.577, 2.946], [5.621, 10.678, 2.717], [4.091, 4.863, 13.691], [11.504, 7.158, 4.959], [1.824, 12.75, 13.32], [14.426, 8.177, 6.966], [5.16, 6.995, 8.954], [2.089, 1.717, 13.216], [11.647, 2.67, 4.054], [14.642, 5.002, 3.759], [8.904, 14.387, 5.815], [11.669, 1.141, 7.21], [11.351, 9.716, 8.135], [9.612, 0.771, 1.271], [3.01, 14.559, 3.783], [5.754, 13.217, 9.749], [4.221, 3.424, 8.443], [14.185, 10.456, 14.216], [14.19, 14.57, 5.593], [1.058, 7.6, 10.98], [11.622, 13.661, 10.407], [8.246, 11.128, 12.142], [11.596, 2.907, 10.679], [3.532, 3.67, 2.804], [14.532, 9.51, 10.69], [1.735, 2.704, 6.055], [12.438, 3.751, 0.411], [3.485, 10.716, 8.368], [8.865, 10.263, 5.083], [0.339, 6.76, 0.021], [8.707, 3.44, 7.346], [7.375, 10.13, 8.675], [5.992, 5.14, 5.476], [5.225, 8.843, 5.727], [5.519, 1.528, 6.129], [13.779, 12.795, 10.723], [4.1, 10.089, 11.848], [5.538, 12.304, 5.741], [9.883, 9.467, 12.427], [6.3, 8.55, 14.371], [7.79, 3.014, 3.469], [12.433, 6.338, 9.831], [2.74, 9.947, 0.657], [5.629, 12.576, 14.373], [2.73, 14.316, 7.725], [8.787, 0.319, 9.705], [8.575, 6.948, 7.168], [12.336, 11.77, 0.013], [10.399, 4.693, 1.116], [8.881, 11.058, 1.078], [12.14, 6.924, 12.085], [5.415, 1.83, 11.489], [2.557, 13.691, 11.292], [2.508, 3.971, 10.013], [7.91, 7.347, 3.244]]}}, "run_times": ["melt and quench on a learned NEP in LAMMPS, and an anneal on PET-MAD-S 1.6, 6 runs (100 atoms): 1,033 to 1,195 s each on 4 vCPUs (AMD EPYC).", "r²SCAN+rVV10 relaxation in VASP, 6 runs (100 atoms): 370 to 1,486 s each on 16 vCPUs (AMD EPYC, Intel Xeon).", "r²SCAN response to a field in VASP, 4 runs (100 atoms): 935 to 3,420 s each on 16 vCPUs (AMD EPYC, Intel Xeon).", "r²SCAN+rVV10 force constants in VASP, 4 runs (100 atoms): 425 to 513 s each on 16 vCPUs (AMD EPYC, Intel Xeon).", "r²SCAN+rVV10 elastic constants in VASP, 6 runs (100 atoms): 825 to 1,074 s each on 16 vCPUs (AMD EPYC, Intel Xeon).", "HSE06 levels in VASP, 4 runs (100 atoms): 151 to 190 s each on 16 vCPUs (Intel Xeon).", "r²SCAN optical spectrum in VASP, 4 runs (100 atoms): 423 to 475 s each on 16 vCPUs (Intel Xeon)."]}